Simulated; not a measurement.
{"material": "Zr₃Ir on GaAs(001)", "family": "metallic compounds on III–V and II–VI semiconductors", "design": {"semiconductor": "GaAs", "face": "(001)", "contact": "Zr3Ir"}, "name": "Zr₃Ir on GaAs(001)", "semiconductor": "GaAs", "semiconductor_face": "(001)", "contact": "Zr3Ir", "contact_structure": "relaxed from COD 2020030", "contact_space_group": "I-42m", "spin": "none, so any magnetic order is left out", "terminating_element": null, "segregated_element": null, "method": "Periodic cells of alternating semiconductor and contact, each with two interfaces and its own orientation of the contact, which takes the strain. The learned potential PET-MAD chose each cell's endings and arrangement. Our DFT code then relaxed all but the semiconductor's middle in r²SCAN (PAW, 480 eV). A barrier joins r²SCAN's Fermi level to the bulk's HSE06 band edges through the electrostatic potential in that middle, with spin–orbit coupling in the valence edge. It and the interface energy are means of the cell's two interfaces. The interface energy is against the bulk semiconductor and the strained contact, whose strain energy is the learned potential's, at the chemical potentials given, which are in the middle of any range that is left free, and against the pure element for any added atoms. That with no reservoir has each cell at the potentials that favour it least, of those that the two crystals allow. A relaxation has settled once its forces are under 0.12 eV/Å and the next step promises under 0.03 eV, or once they are under 0.35 eV/Å and two steps have gained under 0.03 eV.", "check_against_measurements": {"summary": "This method failed its comparison with measurements on such contacts. Against 47 published barriers of cleanly laid contacts on III–V crystals, nearly all pure metals and two on an antimony-covered face, it was 0.30 eV off (root mean square), and 0.19 eV too low on average. The difference between two contacts on one crystal was 0.22 eV off, which is worse than the 0.17 eV of predicting none, though the difference between two semiconductors under one metal did beat that. These compounds, the ordered alloys and interface energies are unchecked. So these values are this method's, and aren't known to be a real contact's.", "properties": {}}, "notes": ["arsenic's chemical potential is against its layers as r²SCAN relaxed them, which lie much further apart than in grey arsenic", "every interface is clean and at 0 K; the search lets the outer 3 to 4 Å of each crystal mix, which for a reactive metal can take up most or all of the contact, as that may be only 11 Å thick", "the search is short and can miss the lowest arrangement, and the barriers have no image lowering or band bending", "the k-mesh is shifted to leave out the zone's centre, so states at a band's very edge aren't sampled; a negative barrier means that the Fermi level lies in the band, and its size is rough", "VASP supplied the band edges' small steps from the k-mesh to the true extrema, and the spin–orbit shift"], "caution": "Some of these results are doubtful; see the notes after them.", "electron_barrier_eV": 0.26, "hole_barrier_eV": 0.97, "hse06_band_gap_eV": 1.23, "interface_energy_J_per_m2": -0.25, "interface_energy_with_no_reservoir_J_per_m2": 0.22, "values_are": "means over the cells", "cells_without_a_result": 0, "barrier_standard_error_eV": 0.1, "barrier_standard_error_is": "from the 0.14 eV by which such a contact's cells usually scatter", "chemical_potentials_against_the_elements_eV": {"Ga": -0.45, "As": -0.45, "Zr": -0.39, "Ir": -1.16}, "cells": [{"contact_face": "(100)", "contact_strains_percent": [5.3, -0.9], "area_angstrom2": 64.3, "formula": "As36Ga32Ir10Zr36", "electron_barrier_eV": 0.31, "hole_barrier_eV": 0.92, "interface_energy_J_per_m2": -0.27, "rough_electron_barriers_at_the_semiconductors_upper_and_lower_faces_from_the_field_in_its_middle_eV": [0.41, 0.2], "k_mesh": [6, 2, 1], "largest_force_eV_per_angstrom": 0.089, "relaxation_settled": true, "thickest_mixed_layer_angstrom": 2.3, "contact_atoms": 46, "contact_atoms_over_3.6_angstrom_from_the_semiconductors": 24, "structure_from_the_learned_potential": {"lattice_angstrom": [[4.01, 4.01, 0.0], [-8.019, 8.019, 0.0], [-1.439, 1.509, 38.836]], "species": ["Zr", "Zr", "Zr", "Ir", "Ir", "Zr", "Zr", "Zr", "Zr", "As", "As", "Zr", "As", "As", "Zr", "Zr", "Ga", "Ga", "Ga", "Ga", "As", "As", "As", "As", "Ga", "Ga", "Ga", "Ga", "As", "As", "As", "As", "Ga", "Ga", "Ga", "Ga", "As", "As", "As", "As", "Ga", "Ga", "Ga", "Ga", "As", "As", "As", "As", "Ga", "Ga", "Ga", "Ga", "As", "As", "As", "As", "Ga", "Ga", "Ga", "Ga", "As", "As", "As", "As", "Ga", "Ga", "Ga", "Ga", "As", "As", "As", "As", "Ga", "Ga", "Ga", "Zr", "Ga", "Zr", "As", "As", "Zr", "As", "As", "Zr", "Zr", "Zr", "Zr", "Ir", "Ir", "Zr", "Zr", "Zr", "Zr", "Zr", "Ir", "Ir", "Zr", "Zr", "Zr", "Zr", "Zr", "Zr", "Ir", "Ir", "Zr", "Zr", "Zr", "Zr", "Zr", "Zr", "Ir", "Ir", "Zr", "Zr"], "cartesian_positions_angstrom": [[-4.13, 7.934, -15.446], [-1.936, 3.519, -15.17], [1.602, 4.344, -15.172], [-5.88, 9.639, -14.28], [-2.556, 6.167, -14.148], [-3.342, 11.214, -14.148], [-1.008, 8.846, -13.978], [-0.241, 2.028, -12.784], [0.065, 5.742, -12.73], [-2.234, 3.957, -12.592], [2.172, 3.699, -12.595], [-4.622, 8.64, -12.193], [-2.33, 7.12, -11.848], [-6.17, 6.293, -11.84], [-4.073, 4.645, -10.866], [-3.973, 11.828, -10.528], [1.795, 2.019, -10.331], [1.985, 6.015, -10.321], [-1.052, 5.904, -9.95], [-5.277, 6.358, -9.341], [-2.07, 3.984, -8.705], [1.952, 4.0, -8.672], [-1.834, 7.935, -8.548], [-6.185, 8.315, -8.346], [-0.056, 3.997, -7.186], [-3.943, 8.031, -7.152], [-3.966, 4.015, -7.031], [3.832, 3.972, -7.011], [-0.034, 2.022, -5.701], [0.018, 5.977, -5.7], [-3.992, 6.04, -5.689], [-4.008, 9.989, -5.668], [-6.015, 6.015, -4.253], [2.005, 2.005, -4.253], [2.005, 6.015, -4.253], [-2.005, 6.015, -4.253], [-6.015, 8.019, -2.835], [2.005, 4.01, -2.835], [-2.005, 4.01, -2.835], [-2.005, 8.019, -2.835], [-4.01, 4.01, -1.418], [-4.01, 8.019, -1.418], [4.01, 4.01, -1.418], [0.0, 4.01, -1.418], [-4.01, 6.015, 0.0], [-4.01, 10.024, 0.0], [0.0, 2.005, 0.0], [0.0, 6.015, 0.0], [2.005, 6.015, 1.418], [-2.005, 6.015, 1.418], [-6.015, 6.015, 1.418], [2.005, 2.005, 1.418], [-2.005, 4.01, 2.835], [-2.005, 8.019, 2.835], [-6.015, 8.019, 2.835], [2.005, 4.01, 2.835], [4.01, 4.01, 4.253], [0.0, 4.01, 4.253], [0.0, 8.019, 4.253], [-4.01, 8.019, 4.253], [0.005, 2.018, 5.711], [-0.003, 6.013, 5.698], [-3.989, 6.013, 5.688], [-4.037, 10.014, 5.638], [-6.048, 6.087, 6.988], [-1.997, 5.948, 7.118], [1.987, 5.926, 7.121], [2.05, 2.072, 7.118], [-6.102, 8.019, 8.486], [-1.927, 8.062, 8.482], [2.057, 4.016, 8.634], [-1.974, 3.92, 8.63], [-4.044, 8.086, 9.813], [0.006, 0.945, 9.884], [0.116, 3.556, 10.158], [-2.111, 5.996, 10.351], [0.288, 7.601, 10.567], [-5.722, 5.793, 10.613], [-7.211, 7.604, 11.927], [1.731, 3.308, 12.219], [-4.78, 9.071, 12.256], [-1.738, 3.292, 12.483], [-1.934, 7.802, 12.593], [0.122, 5.522, 12.674], [-3.558, 5.358, 13.054], [-0.688, 0.698, 13.988], [-2.342, 10.37, 14.238], [-3.905, 7.796, 14.399], [0.519, 3.054, 14.346], [-1.207, 7.202, 15.205], [-2.006, 3.703, 15.192], [-5.608, 9.558, 15.54], [0.971, 4.735, 16.283], [-4.162, 6.064, 16.411], [-3.683, 11.459, 16.333], [-1.608, 5.433, 17.29], [-0.299, 1.971, 17.213], [-2.937, 8.879, 17.291], [0.395, 7.394, 17.957], [2.565, 3.126, 18.463], [-5.823, 7.724, 18.46], [-0.462, 4.255, 19.418], [2.092, 5.714, 19.438], [-1.342, 9.147, 19.471], [-2.796, 6.592, 19.492], [-3.927, 9.596, 20.469], [0.663, 1.227, 20.45], [0.342, 7.441, 20.932], [-5.094, 6.758, 21.699], [1.814, 4.119, 21.629], [-1.616, 5.438, 21.608], [-3.627, 11.394, 22.572], [-2.323, 8.003, 22.683], [-0.979, 2.89, 22.508]]}, "structure_relaxed_in_r2scan": {"lattice_angstrom": [[4.01, 4.01, 0.0], [-8.019, 8.019, 0.0], [-1.557, 1.289, 38.777]], "species": ["Zr", "Zr", "Zr", "Ir", "Ir", "Zr", "Zr", "Zr", "Zr", "As", "As", "Zr", "As", "As", "Zr", "Zr", "Ga", "Ga", "Ga", "Ga", "As", "As", "As", "As", "Ga", "Ga", "Ga", "Ga", "As", "As", "As", "As", "Ga", "Ga", "Ga", "Ga", "As", "As", "As", "As", "Ga", "Ga", "Ga", "Ga", "As", "As", "As", "As", "Ga", "Ga", "Ga", "Ga", "As", "As", "As", "As", "Ga", "Ga", "Ga", "Ga", "As", "As", "As", "As", "Ga", "Ga", "Ga", "Ga", "As", "As", "As", "As", "Ga", "Ga", "Ga", "Zr", "Ga", "Zr", "As", "As", "Zr", "As", "As", "Zr", "Zr", "Zr", "Zr", "Ir", "Ir", "Zr", "Zr", "Zr", "Zr", "Zr", "Ir", "Ir", "Zr", "Zr", "Zr", "Zr", "Zr", "Zr", "Ir", "Ir", "Zr", "Zr", "Zr", "Zr", "Zr", "Zr", "Ir", "Ir", "Zr", "Zr"], "cartesian_positions_angstrom": [[-3.965, 8.028, -15.478], [-1.633, 3.595, -15.099], [1.782, 4.385, -15.163], [-5.79, 9.767, -14.281], [-2.308, 6.157, -14.339], [-3.133, 11.346, -14.134], [-0.809, 8.934, -14.036], [0.035, 2.346, -12.506], [0.18, 5.676, -12.793], [-2.383, 4.091, -12.556], [2.508, 3.876, -12.603], [-4.538, 8.982, -12.138], [-2.295, 7.373, -12.238], [-5.871, 6.404, -11.856], [-4.312, 4.015, -10.623], [-3.79, 11.796, -10.514], [1.933, 2.027, -10.134], [2.1, 5.95, -10.265], [-0.846, 5.031, -10.414], [-5.008, 6.265, -9.365], [-2.043, 3.861, -8.619], [1.976, 3.998, -8.612], [-2.061, 7.853, -8.579], [-6.082, 8.196, -8.344], [-0.054, 3.988, -7.136], [-3.937, 8.069, -7.049], [-4.118, 4.009, -7.111], [3.886, 4.0, -7.031], [-0.014, 2.018, -5.667], [0.011, 6.004, -5.697], [-4.007, 6.021, -5.684], [-4.012, 10.039, -5.628], [-6.015, 6.015, -4.253], [2.005, 2.005, -4.253], [2.005, 6.015, -4.253], [-2.005, 6.015, -4.253], [-6.015, 8.019, -2.835], [2.005, 4.01, -2.835], [-2.005, 4.01, -2.835], [-2.005, 8.019, -2.835], [-4.01, 4.01, -1.418], [-4.01, 8.019, -1.418], [4.01, 4.01, -1.418], [0.0, 4.01, -1.418], [-4.01, 6.015, 0.0], [-4.01, 10.024, 0.0], [0.0, 2.005, 0.0], [0.0, 6.015, 0.0], [2.005, 6.015, 1.418], [-2.005, 6.015, 1.418], [-6.015, 6.015, 1.418], [2.005, 2.005, 1.418], [-2.005, 4.01, 2.835], [-2.005, 8.019, 2.835], [-6.015, 8.019, 2.835], [2.005, 4.01, 2.835], [4.01, 4.01, 4.253], [0.0, 4.01, 4.253], [0.0, 8.019, 4.253], [-4.01, 8.019, 4.253], [0.005, 2.016, 5.694], [0.003, 6.008, 5.679], [-3.99, 6.012, 5.67], [-4.032, 10.022, 5.624], [-6.044, 6.096, 6.995], [-1.996, 5.942, 7.103], [1.991, 5.912, 7.12], [2.055, 2.094, 7.11], [-6.065, 8.047, 8.447], [-1.972, 8.065, 8.437], [2.024, 4.012, 8.656], [-1.991, 3.915, 8.593], [-4.042, 8.047, 9.831], [0.041, 0.85, 9.89], [0.067, 3.426, 10.195], [-2.101, 6.007, 10.3], [0.336, 7.535, 10.578], [-5.627, 5.716, 10.598], [-7.067, 7.555, 11.932], [1.853, 3.309, 12.185], [-4.727, 9.036, 12.317], [-1.777, 3.181, 12.354], [-1.843, 7.784, 12.58], [0.08, 5.389, 12.629], [-3.411, 5.315, 13.014], [-0.531, 0.608, 14.069], [-2.245, 10.234, 14.227], [-3.789, 7.678, 14.406], [0.73, 2.925, 14.303], [-1.122, 7.083, 15.173], [-1.808, 3.608, 15.101], [-5.493, 9.386, 15.619], [1.142, 4.616, 16.253], [-4.091, 5.948, 16.41], [-3.519, 11.358, 16.325], [-1.453, 5.299, 17.237], [-0.183, 1.892, 17.2], [-2.811, 8.72, 17.252], [0.562, 7.282, 17.87], [2.662, 3.02, 18.444], [-5.676, 7.585, 18.444], [-0.32, 4.144, 19.373], [2.188, 5.611, 19.4], [-1.175, 8.986, 19.425], [-2.645, 6.467, 19.43], [-3.791, 9.462, 20.387], [0.785, 1.116, 20.378], [0.476, 7.32, 20.907], [-4.916, 6.61, 21.632], [1.898, 3.966, 21.623], [-1.501, 5.3, 21.558], [-3.512, 11.32, 22.519], [-2.173, 7.917, 22.52], [-0.868, 2.693, 22.389]]}}, {"contact_face": "(100)", "contact_strains_percent": [5.3, -0.9], "area_angstrom2": 64.3, "formula": "As36Ga31Ir9Zr30", "electron_barrier_eV": 0.21, "hole_barrier_eV": 1.02, "interface_energy_J_per_m2": -0.22, "rough_electron_barriers_at_the_semiconductors_upper_and_lower_faces_from_the_field_in_its_middle_eV": [0.33, 0.08], "k_mesh": [6, 2, 1], "largest_force_eV_per_angstrom": 0.117, "relaxation_settled": true, "thickest_mixed_layer_angstrom": 2.9, "contact_atoms": 39, "contact_atoms_over_3.6_angstrom_from_the_semiconductors": 17, "structure_from_the_learned_potential": {"lattice_angstrom": [[-4.01, 4.01, 0.0], [-8.019, -8.019, 0.0], [3.047, 3.531, 35.948]], "species": ["Zr", "Zr", "Zr", "Zr", "Ir", "Ir", "Zr", "As", "As", "Zr", "As", "Zr", "As", "Zr", "Ga", "Ga", "Ga", "Zr", "As", "As", "As", "As", "Ga", "Ga", "Ga", "Ga", "As", "As", "As", "As", "Ga", "Ga", "Ga", "Ga", "As", "As", "As", "As", "Ga", "Ga", "Ga", "Ga", "As", "As", "As", "As", "Ga", "Ga", "Ga", "Ga", "As", "As", "As", "As", "Ga", "Ga", "Ga", "Ga", "As", "As", "As", "As", "Ga", "Ga", "Ga", "Ga", "As", "As", "As", "As", "Ga", "Ga", "Ga", "Ga", "Zr", "Zr", "As", "As", "Ir", "As", "Zr", "Zr", "As", "Zr", "Zr", "Ir", "Zr", "Ir", "Zr", "Zr", "Zr", "Zr", "Zr", "Zr", "Zr", "Ir", "Ir", "Zr", "Zr", "Zr", "Zr", "Zr", "Ir", "Ir", "Zr", "Zr"], "cartesian_positions_angstrom": [[-11.632, -3.934, -14.543], [-7.23, -1.315, -14.465], [-4.07, -2.045, -14.284], [-8.385, -4.38, -13.932], [-9.79, -1.951, -13.764], [-1.581, -1.528, -13.472], [-2.499, 0.982, -13.211], [-7.8, -6.228, -12.142], [-7.865, -2.086, -11.916], [-5.919, -0.007, -11.727], [-3.868, -1.88, -11.547], [-5.806, -3.988, -11.635], [-4.093, 2.306, -11.446], [-9.891, -3.961, -11.286], [-2.01, -1.876, -9.845], [-9.5, -6.183, -9.713], [-7.077, -5.928, -9.523], [-8.1, -1.975, -9.283], [-6.015, -0.132, -8.768], [-5.956, -3.796, -8.788], [-9.991, -3.992, -8.473], [-2.057, -0.03, -8.348], [-7.971, 0.088, -7.178], [-4.151, -0.028, -7.116], [-7.934, -4.054, -7.101], [0.0, -0.012, -7.031], [-8.01, -1.971, -5.736], [-4.027, -2.007, -5.694], [-4.024, 1.969, -5.677], [-7.997, -6.014, -5.663], [-6.015, -6.015, -4.253], [-6.015, -2.005, -4.253], [-6.015, 2.005, -4.253], [-2.005, 2.005, -4.253], [-6.015, -4.01, -2.835], [-6.015, 0.0, -2.835], [-2.005, 0.0, -2.835], [-10.024, -4.01, -2.835], [-8.019, -4.01, -1.418], [-4.01, -4.01, -1.418], [-4.01, 0.0, -1.418], [0.0, 0.0, -1.418], [-8.019, -2.005, 0.0], [-4.01, -2.005, 0.0], [-4.01, 2.005, 0.0], [-8.019, -6.015, 0.0], [-6.015, -6.015, 1.418], [-6.015, -2.005, 1.418], [-2.005, -2.005, 1.418], [-10.024, -6.015, 1.418], [-6.015, -4.01, 2.835], [-6.015, 0.0, 2.835], [-2.005, 0.0, 2.835], [-10.024, -4.01, 2.835], [-8.019, -4.01, 4.253], [-4.01, -4.01, 4.253], [-4.01, 0.0, 4.253], [0.0, 0.0, 4.253], [-8.004, -2.008, 5.69], [-3.987, -2.023, 5.693], [-4.054, 1.996, 5.682], [-8.022, -5.986, 5.696], [-2.042, 1.959, 7.038], [-6.003, -5.964, 7.077], [-5.996, -1.942, 7.082], [-6.025, 1.966, 7.166], [-2.072, 0.009, 8.496], [-10.158, -3.998, 8.48], [-5.795, -3.925, 8.552], [-5.961, -0.089, 8.665], [-4.147, 3.872, 9.953], [-8.244, -4.101, 10.024], [-3.933, -0.294, 10.09], [-7.811, 0.131, 10.349], [-6.035, -5.852, 10.468], [-6.406, -2.411, 11.015], [-4.749, 1.92, 11.378], [-8.659, -6.214, 11.472], [-3.315, -1.913, 11.933], [-8.868, -2.786, 12.626], [-11.062, -4.35, 12.801], [-2.614, 0.472, 12.841], [-5.413, -0.85, 12.904], [-4.49, -4.082, 13.168], [-7.846, -5.299, 13.921], [-6.733, -2.669, 14.02], [-5.364, 1.604, 14.097], [-0.632, 0.083, 14.956], [-4.125, -1.547, 15.194], [-9.242, -2.83, 15.31], [-2.592, 2.009, 15.625], [-6.88, -0.367, 16.174], [-6.282, -3.912, 16.31], [-7.518, -6.866, 17.218], [-1.722, -1.192, 17.166], [-8.936, -4.456, 17.35], [-4.281, 0.309, 17.192], [-4.788, -2.384, 18.361], [-8.423, -1.799, 18.311], [-2.606, 1.963, 18.72], [-7.305, -4.807, 19.592], [-5.932, 0.507, 19.309], [-0.518, -0.058, 19.412], [-6.82, -2.301, 20.367], [-3.017, -0.678, 20.193], [-9.978, -3.499, 20.463]]}, "structure_relaxed_in_r2scan": {"lattice_angstrom": [[-4.01, 4.01, 0.0], [-8.019, -8.019, 0.0], [3.097, 3.398, 35.909]], "species": ["Zr", "Zr", "Zr", "Zr", "Ir", "Ir", "Zr", "As", "As", "Zr", "As", "Zr", "As", "Zr", "Ga", "Ga", "Ga", "Zr", "As", "As", "As", "As", "Ga", "Ga", "Ga", "Ga", "As", "As", "As", "As", "Ga", "Ga", "Ga", "Ga", "As", "As", "As", "As", "Ga", "Ga", "Ga", "Ga", "As", "As", "As", "As", "Ga", "Ga", "Ga", "Ga", "As", "As", "As", "As", "Ga", "Ga", "Ga", "Ga", "As", "As", "As", "As", "Ga", "Ga", "Ga", "Ga", "As", "As", "As", "As", "Ga", "Ga", "Ga", "Ga", "Zr", "Zr", "As", "As", "Ir", "As", "Zr", "Zr", "As", "Zr", "Zr", "Ir", "Zr", "Ir", "Zr", "Zr", "Zr", "Zr", "Zr", "Zr", "Zr", "Ir", "Ir", "Zr", "Zr", "Zr", "Zr", "Zr", "Ir", "Ir", "Zr", "Zr"], "cartesian_positions_angstrom": [[-11.673, -3.836, -14.568], [-7.253, -1.212, -14.458], [-4.033, -1.895, -14.225], [-8.389, -4.329, -13.961], [-9.857, -1.903, -13.816], [-1.511, -1.424, -13.357], [-2.518, 1.072, -13.223], [-7.935, -6.21, -12.177], [-7.882, -2.123, -11.955], [-6.05, -0.087, -11.611], [-4.002, -1.941, -11.458], [-5.864, -4.086, -11.573], [-4.12, 2.206, -11.322], [-9.956, -3.894, -11.317], [-2.092, -1.86, -9.829], [-9.563, -6.119, -9.752], [-7.136, -5.888, -9.529], [-8.089, -1.97, -9.308], [-6.067, -0.091, -8.703], [-5.944, -3.788, -8.734], [-9.958, -3.908, -8.485], [-2.054, 0.006, -8.365], [-7.991, 0.093, -7.119], [-4.147, -0.016, -7.124], [-7.88, -4.104, -7.101], [0.022, -0.007, -7.046], [-8.009, -2.002, -5.728], [-4.022, -1.98, -5.664], [-4.018, 1.976, -5.673], [-8.007, -6.035, -5.634], [-6.015, -6.015, -4.253], [-6.015, -2.005, -4.253], [-6.015, 2.005, -4.253], [-2.005, 2.005, -4.253], [-6.015, -4.01, -2.835], [-6.015, 0.0, -2.835], [-2.005, 0.0, -2.835], [-10.024, -4.01, -2.835], [-8.019, -4.01, -1.418], [-4.01, -4.01, -1.418], [-4.01, 0.0, -1.418], [0.0, 0.0, -1.418], [-8.019, -2.005, 0.0], [-4.01, -2.005, 0.0], [-4.01, 2.005, 0.0], [-8.019, -6.015, 0.0], [-6.015, -6.015, 1.418], [-6.015, -2.005, 1.418], [-2.005, -2.005, 1.418], [-10.024, -6.015, 1.418], [-6.015, -4.01, 2.835], [-6.015, 0.0, 2.835], [-2.005, 0.0, 2.835], [-10.024, -4.01, 2.835], [-8.019, -4.01, 4.253], [-4.01, -4.01, 4.253], [-4.01, 0.0, 4.253], [0.0, 0.0, 4.253], [-8.004, -2.006, 5.672], [-4.001, -2.019, 5.693], [-4.052, 1.995, 5.651], [-8.026, -6.0, 5.657], [-2.037, 1.938, 7.012], [-6.013, -5.99, 7.059], [-6.016, -1.941, 7.11], [-6.01, 1.978, 7.159], [-2.048, 0.02, 8.497], [-10.139, -4.029, 8.41], [-5.954, -3.98, 8.546], [-6.001, -0.039, 8.63], [-4.098, 3.95, 9.959], [-8.176, -3.975, 9.829], [-3.967, -0.239, 10.078], [-7.768, 0.134, 10.411], [-5.91, -5.814, 10.632], [-6.354, -2.479, 11.21], [-4.778, 1.998, 11.366], [-8.585, -6.05, 11.452], [-3.356, -1.844, 11.935], [-8.829, -2.81, 12.735], [-11.158, -4.212, 12.812], [-2.581, 0.569, 12.8], [-5.39, -0.79, 12.98], [-4.351, -4.122, 13.221], [-7.806, -5.164, 13.984], [-6.691, -2.605, 14.167], [-5.346, 1.682, 14.079], [-0.664, 0.161, 14.944], [-4.093, -1.536, 15.209], [-9.229, -2.705, 15.388], [-2.602, 2.077, 15.573], [-6.848, -0.222, 16.253], [-6.26, -3.844, 16.447], [-7.512, -6.822, 17.22], [-1.712, -1.132, 17.162], [-8.951, -4.425, 17.341], [-4.218, 0.383, 17.176], [-4.629, -2.37, 18.477], [-8.424, -1.788, 18.353], [-2.563, 2.021, 18.715], [-7.278, -4.87, 19.594], [-5.802, 0.57, 19.314], [-0.462, -0.037, 19.427], [-6.776, -2.387, 20.317], [-2.931, -0.575, 20.156], [-9.906, -3.507, 20.526]]}}], "notes_on_the_results": {"notes": ["in cells 1 and 2 the two interfaces together are rich in the semiconductor's anions, as the search could choose among a face's endings and add atoms; a real contact with fewer to draw on could have another barrier", "at electron barriers under 0.23 eV the Fermi level is inside r²SCAN's own conduction band, whose electrons may hold the barrier up", "in all of its cells the two crystals have mixed, so the interface isn't abrupt: the barrier there is that of the mixed layer found, and not of the contact's own crystal and face, and the interface energy includes the heat of that reaction, as far as this thin cell and short search let it go", "the search could add or remove atoms at the chemical potentials given, as if from a reservoir, and the interface energy includes what that gained; had the two crystals been their only source, with pure elements left over, the same cells would give 0.22 J/m², or less if those elements reacted in turn", "the calculated gap is 0.2 to 0.4 eV narrower than the measured one"]}, "run_times": ["structure search with the learned potential PET-MAD, 2 runs (106 to 114 atoms): 541 to 561 s each on 16 vCPUs (AMD EPYC).", "r²SCAN relaxation in our DFT code, 2 runs (106 to 114 atoms): 164 to 429 s each on 16 vCPUs (AMD EPYC).", "r²SCAN single point in our DFT code (114 atoms): 778 s on 16 vCPUs (AMD EPYC).", "r²SCAN single point in our DFT code (106 atoms): 131 s on 16 vCPUs (Intel Xeon)."]}